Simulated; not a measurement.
{"formula": "Zn4O(AsO4)2", "space_group": "P2_1/c", "property": "point defect", "of": {"defect": "Cl on O's site", "site": ["O", "4e", 0.4947, 0.1742, 0.0087]}, "method": {"name": "HSE06 supercell at one k-point, with the atoms held where r²SCAN left them after a search in PBEsol, and corrected for its size", "program": "VASP 6.6.1, with our DFT code for the band gap and the permittivities, and pydefect 0.10.1 for the correction"}, "notes": ["Only the nearest neighbours are listed, so longer bonds may be left out.", "The remaining notes are on the crystal's structure and ground state.", "The gap of an oxide of Zn, Cd, In or tetravalent Sn in r²SCAN is often half the real one."], "caution": "Some of these results are doubtful; see the notes after them.", "values": {"host_band_gap_eV": 3.8, "stable_charges": [1, -1], "further_charges_may_be_stable": true, "transition_levels": [{"charges": "+1/-1", "above_valence_band_eV": 3.67, "below_conduction_band_eV": 0.13}]}, "structure": {"cell": {"a": 9.798, "b": 8.184, "c": 10.41, "beta": 120.9}, "sites": [["Zn", "4e", 0.0162, 0.1927, 0.0059], ["Zn", "4e", 0.295, 0.7428, 0.9578], ["Zn", "4e", 0.3457, 0.1816, 0.5226], ["Zn", "4e", 0.3986, 0.0207, 0.8453], ["As", "4e", 0.0013, 0.5166, 0.2146], ["As", "4e", 0.3431, 0.5048, 0.7348], ["O", "4e", 0.022, 0.0001, 0.1363], ["O", "4e", 0.055, 0.6572, 0.8867], ["O", "4e", 0.1053, 0.1709, 0.4043], ["O", "4e", 0.1931, 0.5725, 0.2838], ["O", "4e", 0.2604, 0.6631, 0.6154], ["O", "4e", 0.278, 0.1799, 0.1547], ["O", "4e", 0.3246, 0.5244, 0.8869], ["O", "4e", 0.4545, 0.0147, 0.6927], ["O", "4e", 0.4947, 0.1742, 0.0087]], "relaxed_in": "r²SCAN", "starting_structure": "a measured one from the Crystallography Open Database"}, "ground_state": {"method": "r²SCAN", "program": "our DFT code", "energy_above_hull_meV_per_atom": 0, "magnetic_order": "none"}, "notes_on_the_results": {"notes": ["Charges from +1 to −1 were calculated, in a supercell of 120 atoms whose images lie 10.4 Å apart. There, at one mean-value k-point, away from Γ, VASP relaxed 13 defect structures with PBEsol, and then, with r²SCAN, the best at each charge that the defect held. A relaxation stops, often at its first step in the second functional, once it is predicted to gain under 4 meV more in the first or 8 meV in the second, and that gain is counted. One that runs out of steps may have up to 50 meV left. The size correction (after Kumagai and Oba) uses a static permittivity of 8.8 to 14.5 by axis. Of three sites it is on the one that is lowest at a charge of +1, by 1.45 and 2.16 eV in PBEsol. Its other charges were started only there, and on another site its levels may differ. Of the nine sites that O has, only three were calculated.", "VASP then ran HSE06 on two of the defect's structures and on the perfect cell, with the atoms held. Those are the states that were stable in r²SCAN or might become so, and the hybrid hasn't tested any other charge. The valence-band top is the perfect cell's highest level, moved by r²SCAN's step from its k-point to the true top, and the gap of 3.8 eV is HSE06's by our DFT code.", "As the Fermi level rises through the gap, the defect's charge goes from +1 to −1. (+1/−1) lies 3.67 eV above the valence-band top and 0.13 eV below the conduction-band bottom. It takes more than one electron at once, but there the charge 0 lies 0.09 eV higher by a hydrogen-like estimate, so near that a negative U isn't shown.", "Counting from the valence-band top, the study from r²SCAN's energies, in the same gap, has (+1/−1) at 3.50 eV.", "At a charge of +1, it has 3 Zn at 2.26 to 2.74 Å, where O had 4 Zn at 1.93 to 2.08 Å (of which 1 Zn is now 2.77 Å away), and lies 0.3 Å off the site, and one Zn atom has moved 1.2 Å away from the defect's site. At a charge of −1, it has 2 Zn at 2.25 to 2.34 Å, where O had 4 Zn at 1.93 to 2.08 Å (of which 2 Zn are now 2.77 to 2.84 Å away), and one Zn atom has moved 1.2 Å away from the defect's site.", "At a charge of −1 the extra electrons spread widely from each of the search's usual starting structures that settled in PBEsol, whose conduction band lies too low. So four distorted starting structures were relaxed again at a k-point where that band lies 0.78 eV higher. The lowest structure that kept those electrons localised was relaxed in r²SCAN at the usual k-point, and kept them there too.", "HSE06 often makes so wide a gap too narrow, by a few tenths of an eV or, in the widest, by over 2 eV, so levels may lie further from one edge or both than is given, and one just inside the true gap may be missed.", "Another form of this crystal is 1 meV per atom lower, so this one may be unstable to a distortion that this supercell can't hold."], "on_the_method": {"known_error": "Twenty donors' levels were 0.13 eV from measured ones on average, but the eight deeper than 0.1 eV were 0.3 off and the worst 1.2."}}, "run_times": {"this_property": ["Our DFT code, r²SCAN single point (60 atoms, 16 k-points): 12 s on 16 vCPUs (AMD EPYC).", "Our DFT code, HSE06 single point with band energies (60 atoms, 20 k-points, bands at 1 k-point): 49 min on 32 vCPUs (AMD EPYC).", "Our DFT code, r²SCAN single point with band energies (60 atoms, 36 k-points, bands at 4 k-points): 19 s on 16 vCPUs (AMD EPYC).", "Our DFT code, r²SCAN DFPT Γ-point phonons, permittivity and Born charges with their ground state (60 atoms, 24 k-points, further k-points of its own for the field's response): 12 min on 16 vCPUs (AMD EPYC).", "pydefect, finite-size charge corrections, 15 runs: 2 to 4 s each on 4 vCPUs (AMD EPYC), summing to 36 s.", "Its runs, timed or not, include those on the perfect crystal, and the semilocal search for the defect's structures."]}}